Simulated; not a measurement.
{"formula": "AgBr", "space_group": "Fm-3m", "property": "the optical frequencies, with the atoms that move in each", "method": {"name": "lattice dynamics at Γ, starting from the crystal as relaxed in B3LYP", "program": "our DFT code", "run_in": "B3LYP", "as_run": ["Our DFT code calculated the vibrations at Γ by perturbation theory in B3LYP, for the relaxed crystal."], "in_general": "The harmonic frequencies at the zone centre of the primitive cell are calculated in the ground state's own method and magnetic order, for a metal or an insulator. They leave out the longitudinal shift, anharmonicity and the rest of the zone, so they can't show that a crystal is stable. Against 15 or more crystals' measurements, r²SCAN's and HSE06's highest frequency was typically 2 or 3% off, more if soft. Our DFT code gives the force constants, or VASP the forces on displaced atoms, from which our own scripts take them. The scripts impose the crystal's symmetry and the acoustic sum rule, and find the modes."}, "notes": ["Our DFT code calculated the vibrations at Γ by perturbation theory in B3LYP, for the relaxed crystal."], "structure": {"cell": {"a": 5.966}, "sites": [["Ag", "4a", 0, 0, 0], ["Br", "4b", 0.5, 0.5, 0.5]], "relaxed_in": "B3LYP", "starting_structure": "a measured one from the Crystallography Open Database"}, "values": {"lowest_optical_vibration_at_Γ_in_cm⁻¹": 53, "highest_vibration_at_Γ_without_the_longitudinal_shift_in_cm⁻¹": 53}, "notes_on_the_results": {"notes": ["Optical vibrations at Γ in cm⁻¹: 53 (×3). Its kinetic energy is 57% Br and 43% Ag. In a polar crystal these are the transverse frequencies.", "Each element's frequency in cm⁻¹, if one of its atoms moved in every primitive cell, all in step, with the other atoms held, as a root mean square over sites and directions: Ag 35 and Br 40. The root mean square of all the frequencies at Γ, with the three acoustic ones as zero, is 37 cm⁻¹."]}, "run_times": {"this_calculation": ["Our DFT code, B3LYP DFPT Γ-point phonons with their ground state (2 atoms, 7×7×7 k-mesh): 89 s on 16 vCPUs (Intel Xeon)."]}}